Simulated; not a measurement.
{"formula": "CdZnSe2", "space_group": "P3m1", "property": "self-trapping of a carrier as a small polaron", "of": {"carrier": "hole"}, "method": {"name": "r²SCAN+rVV10 supercell at one k-point, searched from several distortions in PBEsol, with the carrier's self-interaction avoided by taking its energy from an orbital of the distorted, neutral cell and its forces from a run with a twentieth of it", "program": "VASP 6.6.1, with our DFT code for the permittivities", "known_error": "In 34 cases in oxides and halides, of which only three were free holes, it agreed with measurement on whether a carrier traps itself."}, "notes": ["A starting distortion around a single atom was calculated for Se, and for no other element.", "The remaining notes are on the crystal's structure and ground state.", "The gap in r²SCAN+rVV10 is typically 20 to 30% too narrow, by our tests."], "structure": {"cell": {"a": 4.13, "c": 6.857}, "sites": [["Cd", "1a", 0, 0, 0], ["Zn", "1b", "1/3", "2/3", 0.492], ["Se", "1a", 0, 0, 0.3836], ["Se", "1b", "1/3", "2/3", 0.8476]], "relaxed_in": "r²SCAN+rVV10", "starting_structure": "a calculated one from the Open Quantum Materials Database"}, "values": {"trapping_energy_eV": 0.0}, "ground_state": {"method": "r²SCAN+rVV10", "program": "our DFT code", "energy_above_hull_meV_per_atom": 29, "magnetic_order": "none"}, "notes_on_the_results": {"notes": ["The supercell has 48 atoms, and its images lie 10.7 Å apart. In that cell, at one mean-value k-point, away from Γ, VASP relaxed four starting distortions with PBEsol, in which none bound the hole, and then the likeliest of them with r²SCAN+rVV10. In r²SCAN+rVV10, at that k-point, the undistorted cell's highest filled orbital is 81% on Se and 14% on Cd, counting only what lies within spheres about the atoms.", "No self-trapped hole was found. From the likeliest starting structure it spread too far to count as localised in both functionals, even when the forces that it exerts on the atoms were artificially increased. So the trapping energy is given as 0. A large polaron, wider than the cell, isn't ruled out.", "The remaining notes are on the crystal's structure and ground state.", "Another structure of this formula, one built by analogy in space group I-42d, lies 25 meV per atom below the crystal."]}, "run_times": {"this_property": ["Our DFT code, r²SCAN single point, 2 runs (4 atoms): 5 s (144 k-points) and 8 s (450 k-points) on 4 vCPUs (AMD EPYC).", "Our DFT code, r²SCAN single point with band energies, 2 runs (4 atoms, 144 k-points): 7 s (bands at 4 k-points) and 10 s (bands at 82 k-points) on 4 vCPUs (AMD EPYC).", "Our DFT code, r²SCAN DFPT Γ-point phonons, permittivity and Born charges with their ground state (4 atoms, 288 k-points, 648-point k-mesh for the density and further k-points of its own for the field's response): 41 s on 16 vCPUs (Intel Xeon)."]}}